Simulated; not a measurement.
{"formula": "LiAlPo2", "space_group": "I-42d", "property": "electric field gradients and quadrupole couplings", "method": {"name": "r²SCAN+rVV10", "program": "dft", "known_error": "In our tests on 74 crystals, 83 quadrupole couplings of various elements lay typically 10% from the measured ones, and within 25% four times in five, though small ones can be far off."}, "notes": ["The gradients are for atoms at rest. Vzz is the tensor's principal value of largest size. A coupling is the size of eQVzz/h, for the isotope's tabulated quadrupole moment Q (Stone, IAEA, INDC(NDS)-0833, 2021).", "Spin–orbit coupling is left out, which can move the gradients at and beside Po. In our tests it moved some heavy elements' by next to nothing, and Bi's in Bi₂Se₃ by over half.", "We haven't compared a gradient at Po with measurement, so the known error doesn't cover it.", "The remaining notes are on the crystal's structure and ground state.", "Nearly all the compounds of Po from which the hull is built are copies of like elements' compounds, so a missing competing phase is likelier than usual.", "Without spin–orbit coupling, the gap in r²SCAN+rVV10 of a compound of Pb, Bi or Po can be far wider than the real one, as it is in PbTe and Bi₂Te₃.", "With spin–orbit coupling a gap in r²SCAN+rVV10 is usually too narrow, so it needn't be nearer the real one than the gap without."], "values": {"sites": {"Li": {"Vzz_1e21_V_per_m2": 0.05, "asymmetry": 0.0, "isotope": "7Li", "quadrupole_coupling_size_MHz": 0.049, "highest_NQR_line_MHz": 0.024}, "Al": {"Vzz_1e21_V_per_m2": 0.193, "asymmetry": 0.0, "Vzz_axis": "along c", "isotope": "27Al", "quadrupole_coupling_size_MHz": 0.685, "highest_NQR_line_MHz": 0.205}, "Po": {"Vzz_1e21_V_per_m2": -64.7, "asymmetry": 0.71}}}, "structure": {"cell": {"a": 6.551, "c": 12.133}, "sites": [["Li", "4a", 0, 0, 0], ["Al", "4b", 0, 0, 0.5], ["Po", "8d", 0.2629, 0.25, 0.125]], "relaxed_in": "r²SCAN+rVV10", "starting_structure": "a guess, made by putting other elements into another crystal's structure, with its cell estimated from like compounds, by learned potentials and a fit to DFT's volumes"}, "ground_state": {"method": "r²SCAN+rVV10", "program": "dft", "energy_above_hull_meV_per_atom": 0, "magnetic_order": "none"}, "notes_on_the_results": {"notes": ["By Löwdin's projections, Al's p orbital along the axis of Vzz holds 0.60 electrons, and the two across it 0.61 each on average. These counts move charge from anions to cations, so they compare only between sites with like neighbours, and to about 0.03 electron. In our tests an imbalance of under 0.2 electron followed the gradient poorly."]}, "run_times": {"this_property": ["r²SCAN+rVV10 single point with electric field gradients (8 atoms, 147 k-points): 47 s on 4 vCPUs (Intel Xeon).", "r²SCAN+rVV10 single point (8 atoms, 147 k-points): 55 s on 4 vCPUs (Intel Xeon).", "Together these used 6.8 vCPU-minutes."]}}